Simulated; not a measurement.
{"formula": "SrCu2", "space_group": "P6/mmm", "property": "Bader charges", "method": {"name": "r²SCAN, with Bader's analysis of the density", "program": "our DFT code", "known_error": "In our tests on over 100 crystals, our DFT code's and VASP's mean charges of an element differed by 0.01 e in the median, and by about 0.3 e at most, in perchlorates, where our DFT code's match a calculation with all the electrons."}, "notes": ["A Bader charge is not an oxidation state: in a salt it's usually smaller, and in an alloy it also counts how the atoms share the space.", "Our own script averages the atoms' charges, and gives any maximum of the density on a bond between two like atoms of a non-metal or metalloid to those atoms.", "Electrons between the atoms, as in an electride, count as an atom's unless the density has a maximum there."], "caution": "The crystal's structure or ground state is in some doubt; see the notes after the results.", "values": {"mean_charges_e": {"Sr": 1.34, "Cu": -0.67}, "mean_basin_volumes_Å3": {"Sr": 19.8, "Cu": 23.1}}, "structure": {"cell": {"a": 4.233, "c": 4.256}, "sites": [["Sr", "1a", 0, 0, 0], ["Cu", "2d", "1/3", "2/3", 0.5]], "relaxed_in": "r²SCAN", "starting_structure": "a calculated one, made by putting other elements into a structure from the Materials Project or the Crystallography Open Database and relaxing it with the learned potential PET-OMat"}, "ground_state": {"method": "r²SCAN", "program": "our DFT code", "energy_above_hull_meV_per_atom": 35, "magnetic_order": "none"}, "notes_on_the_results": {"notes": ["The remaining notes are on the crystal's structure and ground state.", "Only estimates put some other structures of this formula higher, so one may still be lower. They rest partly on a stored DFT result in VASP's r²SCAN, shifted by a fit to the scale of our DFT code's r²SCAN, and partly on structures that a learned potential relaxed, and DFT didn't."]}, "run_times": {"this_property": ["Our DFT code, r²SCAN single point with Bader charges (3 atoms, 16×16×16 k-mesh): 15 s on 4 vCPUs (Intel Xeon)."]}}